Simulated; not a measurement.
{"formula": "BaSn2O3", "space_group": "C2/c", "property": "surface energy and band edges", "of": {"face": "(1 1 0)", "termination": "O, with 2 Sn at 0.24 Å, O at 0.48 Å and Ba2O2 at 1.87 Å beneath it as cut"}, "method": {"name": "r²SCAN on a slab, with HSE06 for the band edges that are marked so", "program": "dft", "known_error": "In our tests on ten faces, ionisation energies were on average 0.4 eV off in HSE06 and 0.8 in r²SCAN, and up to 1.1 and 1.7 too low (MgO), and seven faces' affinities 0.3 and 0.4 eV off on average, and up to 0.9 and 1.2; the surface energy is untested."}, "notes": ["The band edges are the crystal's own, and leave out the face's states in the gap.", "The cut breaks 4.0 Ba–O (3.11 Å) and 4.0 Sn–O (2.09 Å) bonds per nm², for the two new faces together.", "The slab is bare and stoichiometric. A learned potential (PET-OMat) chose its cut and starting positions, from which r²SCAN relaxed it, with its middle held. A reconstruction may have been missed.", "The values leave out spin–orbit coupling.", "The remaining notes are on the crystal's structure and ground state.", "The gap in r²SCAN is typically 20 to 30% too narrow, by our tests."], "structure": {"cell": {"a": 5.69, "b": 10.822, "c": 8.15, "beta": 90.79}, "sites": [["Ba", "4e", 0, 0.0126, 0.25], ["Sn", "8f", 0.0063, 0.3238, 0.5065], ["O", "4e", 0, 0.6283, 0.25], ["O", "8f", 0.1341, 0.1419, 0.5191]], "relaxed_in": "r²SCAN", "starting_structure": "a calculated one from the Open Quantum Materials Database", "slab": {"atoms": 48, "thickness_A": 20.1, "surface_cell": {"a": 6.11, "b": 8.15, "gamma": 90.4}}}, "values": {"surface_energy_J_per_m2": 0.45, "ionisation_energy_eV": 4.46, "electron_affinity_eV": 3.09, "ionisation_energy_hse06_eV": 4.61, "electron_affinity_hse06_eV": 2.88, "gap_at_face_eV": 1.21, "empty_surface_states_below_conduction_bottom_eV": 0.16, "tensile_surface_stress_averaged_over_directions_N_per_m": -0.2, "outer_atoms_move_out_from_slab_middle_A": {"O": -0.58}}, "ground_state": {"method": "r²SCAN", "program": "dft", "energy_above_hull_meV_per_atom": 83, "magnetic_order": "none"}, "notes_on_the_results": {"notes": ["The remaining notes are on the crystal's structure and ground state.", "The crystal's relaxation began in space group P-1 with 12 atoms in the primitive cell, and ended within 0.03 Å of the higher symmetry of space group C2/c."]}, "run_times": {"this_property": ["The learned potential PET-OMat, first guess at the structure, which DFT may not use (12 atoms): 6 s on 4 vCPUs (AMD EPYC).", "The learned potential PET-OMat, screening and relaxations of candidate slabs, 3 runs (at most 128 atoms): from 64 s (1 face) to 5.0 min (12 faces) on 16 vCPUs (AMD EPYC), summing to 7.1 min.", "r²SCAN relaxation in a fixed cell, 8 runs (6 k-points, cell with vacuum): from 13 s (36 atoms, 4 steps) to 56 s (60 atoms, 5 steps) on 16 vCPUs, summing to 3.8 min.", "r²SCAN single point, 8 runs (cell with vacuum): from 7 s (24 atoms, 12 k-points) to 38 s (60 atoms, 8 k-points) on 16 vCPUs, summing to 2.4 min.", "r²SCAN single point, 7 runs: from 6 s (12 atoms, 60 k-points) to 16 s (36 atoms, 4 k-points, cell with vacuum) on 4 vCPUs (AMD EPYC), summing to 72 s.", "r²SCAN single point with band energies, 4 runs (cell with vacuum): from 26 s (36 atoms, 12 k-points, bands at 29 k-points) to 81 s (48 atoms, 12 k-points, bands at 20 k-points) on 16 vCPUs, summing to 4.2 min.", "r²SCAN single point with band energies, 2 runs (12 atoms, bands at 1 k-point): 6 s (32 k-points) and 10 s (75 k-points) on 4 vCPUs (AMD EPYC).", "HSE06 single point with band energies (12 atoms, 75 k-points, bands at 6 k-points): 23 s on 16 vCPUs (AMD EPYC).", "HSE06 single point, 4 runs (cell with vacuum): from 27 s (36 atoms, 4 k-points) to 75 s (24 atoms, 6 k-points) on 16 vCPUs, summing to 3.5 min.", "Together these used 5.8 vCPU-hours.", "These runs were for 4 cuts of its faces together."]}}